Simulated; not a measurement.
{"guest": "N", "face": "Ir(211)", "about": "N in place of Ir, from the face inwards. That bears on whether it gathers at the face of a growing film of Ir, or is buried in it. The face was cut from the crystal with a = 3.86 Å. It has (111) terraces three atoms wide, between (100) steps.", "method": "Plane-wave PAW DFT in VASP 6.6.1, with its usual datasets at 450 eV. rev-vdW-DF2 made the structures, from the proposals of the learned potential PET-MAD. RPBE, BEEF-vdW and r²SCAN+rVV10 are single points on those, with all lengths scaled to each one's own lattice. The face is an ideal one, in a small cell with no other defect, and energies are electronic unless they say otherwise. The slab is Ir56, 10.1 Å thick with its lowest 16 atoms held, in a cell of 0.73 nm² by 23.7 Å. Its k-mesh is 3×3 for structures and 4×4 shifted for energies, which are extrapolated from a Gaussian smearing of 0.2 eV, and have a dipole correction. The slab's runs have no spin, and each state was tested for a magnet from one start in rev-vdW-DF2. Against rev-vdW-DF2's, lengths are +0.7% in RPBE, +0.6% in BEEF-vdW, -0.4% in r²SCAN+rVV10. The guest is counted from NH3 less 3/2 H2, in the gas, and the atom that it replaces from solid Ir.", "search": "One Ir atom was replaced in each of 4 of its planes. At each site, PET-MAD relaxed 32 starts up to 1.5 Å off the site, and DFT the lowest one or two that stayed within 2.4 Å of it and left the other atoms on theirs. Any structure in which whole planes of the film had slid was set aside, even if lower, since these values are for the unfaulted film. The guest may be lower between the atoms, on top of the face, or where a neighbour has filled the site, none of which is sought here, and nor is any barrier.", "known_errors": ["Our check against measurements, mostly quoted ones, had only lone atoms in pure metals, with no halogen and only two on a lattice site. It added the interstitials' zero-point energies. For the deepest H's energy against the enthalpy of solution in the bulk, in 14 cases (H), rev-vdW-DF2 was off by a mean 0.11 eV (24% of their mean size), and by 21% in the changes between them, which met our mark. The first figure is 42% in RPBE, 52% in BEEF-vdW and 23% in r²SCAN+rVV10. For the face's state against the deepest, beside the enthalpy of segregation, in 15 cases (C, S, Si and H), rev-vdW-DF2 was off by a mean 0.29 eV (23% of their mean size), and by 56% in the changes between them, which missed our mark. The first figure is 25% in RPBE, 25% in BEEF-vdW and 30% in r²SCAN+rVV10. Those on a lattice site were off by 0.70 eV (50%) and 0.75 eV (79%), against measurements that we had marked beforehand as weak.", "In random samples, the differences between a case's states and tops moved by a mean 0.01 eV (1% of their mean size) and at most 0.10 eV, in 174 cases, with two more k-points each way in rev-vdW-DF2. Lone atoms' formation energies then moved by a mean 0.01 eV (1% of their mean size) and at most 0.14 eV, in 171 cases. The Bader charges' grid wasn't tested.", "Our DFT code, a second code with its own datasets, differed on the energies between states and tops by a mean 0.02 eV (1% of their mean size) and at most 0.14 eV, in 122 cases, and in r²SCAN+rVV10 by a mean 0.02 eV (1% of their mean size) and at most 0.15 eV, in 122 cases. It didn't repeat the formation energies.", "On lattice sites, a larger slab moved those differences in rev-vdW-DF2 by a mean 0.11 eV (13% of their mean size) and at most 0.53 eV, in 18 cases, and the formation energies by a mean 0.09 eV (5% of their mean size) and at most 0.59 eV, in 20 cases.", "Between the atoms, a larger slab moved those differences in rev-vdW-DF2 by a mean 0.08 eV (4% of their mean size) and at most 0.37 eV, in 9 cases, and the formation energies by a mean 0.05 eV (4% of their mean size) and at most 0.20 eV, in 9 cases.", "With three times the starts, on the same potential, 1 of 119 states and 1 of 15 tops were new or over 0.05 eV lower."], "sites": [{"site_under_the_outermost_atoms_Å": 0.0, "the_guest_lies": "beside or over the vacancy, rather than in it", "formation_energy_eV": {"rev-vdW-DF2": 0.98, "RPBE": 1.19, "BEEF-vdW": 1.04, "r²SCAN+rVV10": 1.07, "range": "0.21 eV, 20% of their mean size", "signs": "agree"}, "energy_over_that_at_4.6_Å_eV": {"rev-vdW-DF2": -3.53, "RPBE": -3.56, "BEEF-vdW": -3.51, "r²SCAN+rVV10": -3.66, "range": "0.15 eV, 4% of their mean size", "signs": "agree"}, "in_rev-vdW-DF2": {"move_off_the_site_Å": 2.19, "height_over_the_clean_face's_outermost_atoms_Å": 0.85, "nearest_neighbours_Å": {"Ir": [1.85, 1.88]}, "bader_charge_e": -0.62, "largest_move_of_a_film_atom_Å": 0.16, "it_and_its_neighbours_Å": "N 0.00 0.00 0.85; Ir 1.65 0.18 0.05; Ir -1.06 0.42 -0.65"}}, {"site_under_the_outermost_atoms_Å": 0.7, "the_guest_lies": "beside or over the vacancy, rather than in it", "formation_energy_eV": {"rev-vdW-DF2": 2.5, "RPBE": 2.65, "BEEF-vdW": 2.43, "r²SCAN+rVV10": 2.66, "range": "0.23 eV, 9% of their mean size", "signs": "agree"}, "energy_over_that_at_4.6_Å_eV": {"rev-vdW-DF2": -2.02, "RPBE": -2.1, "BEEF-vdW": -2.11, "r²SCAN+rVV10": -2.07, "range": "0.09 eV, 4% of their mean size", "signs": "agree"}, "in_rev-vdW-DF2": {"move_off_the_site_Å": 2.14, "height_over_the_clean_face's_outermost_atoms_Å": 0.17, "nearest_neighbours_Å": {"Ir": [1.85, 1.88]}, "bader_charge_e": -0.59, "largest_move_of_a_film_atom_Å": 0.13, "it_and_its_neighbours_Å": "N 0.00 0.00 0.17; Ir 1.66 0.15 -0.63; Ir -1.00 0.50 -1.34"}}, {"site_under_the_outermost_atoms_Å": 2.2, "the_guest_lies": "beside or over the vacancy, rather than in it", "formation_energy_eV": {"rev-vdW-DF2": 3.84, "RPBE": 4.11, "BEEF-vdW": 3.89, "r²SCAN+rVV10": 3.97, "range": "0.27 eV, 7% of their mean size", "signs": "agree"}, "energy_over_that_at_4.6_Å_eV": {"rev-vdW-DF2": -0.67, "RPBE": -0.64, "BEEF-vdW": -0.65, "r²SCAN+rVV10": -0.76, "range": "0.12 eV, 18% of their mean size", "signs": "agree"}, "in_rev-vdW-DF2": {"move_off_the_site_Å": 1.0, "height_over_the_clean_face's_outermost_atoms_Å": -3.19, "nearest_neighbours_Å": {"Ir": [1.98, 1.99, 1.99]}, "bader_charge_e": -0.68, "largest_move_of_a_film_atom_Å": 0.16, "it_and_its_neighbours_Å": "N 0.00 0.00 -3.19; Ir 1.48 -1.21 -3.69; Ir 0.61 1.33 -4.55; Ir -1.18 -0.86 -4.55"}}, {"site_under_the_outermost_atoms_Å": 4.6, "the_guest_lies": "beside or over the vacancy, rather than in it", "formation_energy_eV": {"rev-vdW-DF2": 4.52, "RPBE": 4.75, "BEEF-vdW": 4.55, "r²SCAN+rVV10": 4.73, "range": "0.23 eV, 5% of their mean size", "signs": "agree"}, "in_rev-vdW-DF2": {"move_off_the_site_Å": 1.01, "height_over_the_clean_face's_outermost_atoms_Å": -5.55, "nearest_neighbours_Å": {"Ir": [1.98, 1.98, 2.01]}, "bader_charge_e": -0.68, "largest_move_of_a_film_atom_Å": 0.07, "it_and_its_neighbours_Å": "N 0.00 0.00 -5.55; Ir 0.64 1.29 -6.91; Ir -1.13 -0.89 -6.91; Ir 1.50 -1.23 -6.07"}}], "doubts": ["Some of these results are doubtful; see the notes after them."], "notes_on_the_results": {"doubts": ["The state at 0.7 Å isn't the lowest that was found. A structure with the guest over 2.4 Å from the site lies 1.11 eV lower, in rev-vdW-DF2 on the structures' mesh, and such structures weren't sought for themselves.", "The state at 2.2 Å isn't the lowest that was found. A structure with the guest over 2.4 Å from the site lies 2.43 eV lower, in rev-vdW-DF2 on the structures' mesh, and such structures weren't sought for themselves."]}, "run_times": ["a search with the learned potential PET-MAD, 5 runs (56 atoms): 47 to 105 s each on 16 vCPUs (AMD EPYC, Intel Xeon).", "rev-vdW-DF2 single point on a slab in our DFT code, 5 runs (56 atoms): 80 to 397 s each on 16 vCPUs (Intel Xeon).", "r²SCAN+rVV10 single point on a slab in our DFT code, 5 runs (56 atoms): 320 to 840 s each on 16 vCPUs (Intel Xeon)."]}